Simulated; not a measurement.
{"formula": "Sc6GaSb2", "space_group": "P-62m", "property": "magnetic ground state among collinear orders", "method": {"name": "r²SCAN", "program": "dft", "known_error": "On metals with no moment on V to Ni or in an f shell in our tests, it told rightly whether a magnet has a net moment or is an antiferromagnet in 4 of 7, gave moments to 7 of 18 that have no magnetic order, and made weak magnets' moments several times too large. Its competing phases and elements may have used any of our builds. Put on one zero, their energies agreed within 0.13 meV per atom in nine of ten, but about one magnetic run in fifty ended in another state."}, "notes": ["The moments are spins alone, and a site's is that within a sphere whose radius is about 0.4 of its atom's shortest bond.", "A label such as Sc1 counts that element's sites, in the structure's order.", "The values with spin–orbit coupling rest on a further run, with no atom moved and the spins started along c. All the others leave it out.", "r²SCAN can give a metal moments that are too large, or that the real one lacks, and can choose the wrong order."], "caution": "Some of these results are doubtful; see the notes after them.", "structure": {"cell": {"a": 7.584, "c": 4.136}, "sites": [["Sc", "3f", 0.4038, 0, 0], ["Sc", "3g", 0.7598, 0, 0.5], ["Ga", "1a", 0, 0, 0], ["Sb", "2d", "1/3", "2/3", 0.5]], "relaxed_in": "r²SCAN", "starting_structure": "a calculated one from the Alexandria database"}, "values": {"magnetic_order": "ferromagnetic", "kind_of_order_is_decided_in_this_method": true, "net_moment_μB_per_formula_unit": 5.9, "magnetisation_T": 0.33, "site_moments_μB": {"Sc1": 0.62, "Sc2": 0.49, "Ga": -0.09, "Sb": -0.03}, "spin_polarisation_at_fermi_level_percent": -53, "with_spin_orbit": {"sizes_of_spin_moments_μB": {"Sc": {"from": 0.49, "to": 0.62}}, "net_spin_moment_μB_per_formula_unit": 5.91}, "without_it_on_the_same_k_points": {"sizes_of_spin_moments_μB": {"Sc": {"from": 0.49, "to": 0.62}}, "net_spin_moment_μB_per_formula_unit": 5.91}, "list_of_orders": [{"order": "parallel spins", "energy_meV_per_magnetic_atom": 0}, {"order": "spins opposed in 2/3 of the Sc1–Sc2 pairs at 3.40 Å, 2/3 of the Sc1–Sc1 pairs at 4.00 Å and none of the Sc2–Sc2 pairs at 4.14 Å (0.3 μB on Sc)", "energy_meV_per_magnetic_atom": 18.3}, {"order": "spins opposed in all of the Sc1–Sc2 pairs at 3.40 Å, 2/3 of the Sc1–Sc1 pairs at 4.00 Å and none of the Sc2–Sc2 pairs at 4.14 Å (0.3 μB on only 2/3 of the Sc)", "energy_meV_per_magnetic_atom": 27}]}, "ground_state": {"method": "r²SCAN", "program": "dft", "energy_above_hull_meV_per_atom": 0}, "notes_on_the_results": {"notes": ["By their coarse meshes of k-points, the list's energies can be several meV off.", "The polarisation is averaged over about 0.1 eV, and is negative since it favours the minority spin.", "This is the lowest state found from 11 collinear starts. The list's distances and energies, per Sc, are from rougher runs with fewer k-points, on the structure relaxed from parallel spins. With the two compared states relaxed and with the full k-points, the best other state lies 10.8 meV per Sc higher. The list leaves out further states, from +31 up.", "The best other state, which lay at +18.3 meV per Sc in the rougher runs, has relaxed into a structure that differs from the ground state's by a strain of up to 2.3% and shifts of up to 0.04 Å. A start with parallel spins that is relaxed from there reaches no clearly lower form."]}}